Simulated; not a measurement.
{"material": "amorphous Sb₃₄Ge₁₂Se₅₄", "nominal_atomic_percent": {"Ge": 12.0, "Sb": 34.0, "Se": 54.0}, "how_its_cells_were_made": "A learned potential (a NEP) cooled 6 melts of about 100 atoms (starting temperature 1200 K) at 0.7 K/ps, under 0.3 GPa, and another, PET-MAD, annealed them. VASP, in r²SCAN+rVV10 without spin, then relaxed each glass's atoms and volume at 0 K. The melts were cooled under a load, which was chosen to bring six trial glasses near their measured densities. So fast a quench leaves more disorder than a real glass has, and the composition may really crystallise or unmix.", "cell": "Number 6 of 6. One cell's values scatter about the glass's.", "atoms_in_the_cell": {"Ge": 12, "Sb": 34, "Se": 54}, "structure": {"method": "A learned potential's quench, last relaxed in r²SCAN+rVV10 by our DFT code.", "cubic_cell_side_angstrom": 14.572, "positions_angstrom": {"Ge": [[2.16, 12.32, 6.45], [7.87, 6.13, 13.39], [11.93, 3.3, 10.47], [7.41, 13.29, 10.55], [11.03, 1.95, 3.94], [13.49, 12.8, 6.22], [9.51, 6.83, 1.27], [11.19, 8.62, 4.05], [12.21, 5.11, 3.07], [4.8, 6.12, 7.34], [14.26, 3.66, 2.82], [14.06, 9.69, 1.77]], "Sb": [[2.36, 12.18, 14.09], [5.85, 10.94, 0.13], [7.79, 8.07, 8.36], [7.71, 1.92, 9.17], [14.43, 10.33, 5.97], [14.54, 8.22, 12.05], [0.5, 6.24, 14.12], [14.48, 13.57, 2.93], [12.06, 9.18, 8.61], [5.13, 1.05, 1.07], [8.89, 10.8, 8.39], [13.04, 13.1, 0.44], [6.32, 6.18, 5.14], [9.06, 14.2, 5.99], [5.73, 4.04, 11.39], [6.34, 13.26, 3.19], [1.2, 5.95, 5.73], [3.07, 1.78, 12.47], [9.94, 2.97, 14.04], [4.57, 3.44, 14.19], [4.46, 7.01, 3.05], [0.98, 2.05, 14.53], [4.46, 9.74, 6.27], [4.71, 3.45, 4.66], [12.34, 3.73, 6.96], [2.73, 1.41, 5.36], [9.31, 13.73, 14.2], [11.07, 6.37, 8.72], [5.03, 13.91, 7.71], [0.4, 5.89, 10.25], [11.33, 10.39, 6.04], [13.85, 12.71, 9.83], [10.46, 10.19, 10.78], [2.82, 8.85, 12.16]], "Se": [[10.19, 4.16, 3.99], [0.06, 14.42, 13.43], [2.93, 8.46, 4.6], [1.97, 11.56, 11.66], [14.13, 10.82, 14.26], [2.97, 6.36, 13.61], [6.75, 8.81, 5.52], [4.88, 13.03, 13.54], [14.4, 6.89, 7.89], [7.5, 12.22, 5.31], [9.34, 7.26, 10.4], [9.02, 7.89, 3.31], [9.27, 14.44, 9.65], [3.0, 4.84, 3.19], [13.68, 2.64, 8.98], [0.06, 3.51, 5.38], [3.14, 9.68, 0.05], [7.4, 1.59, 6.6], [9.55, 7.08, 6.72], [12.73, 1.76, 2.28], [11.96, 12.97, 8.01], [9.28, 0.44, 3.49], [12.62, 6.85, 4.65], [2.54, 0.94, 1.77], [11.85, 1.36, 6.08], [0.54, 7.6, 1.86], [7.76, 5.17, 1.02], [11.66, 5.96, 0.88], [3.59, 1.5, 7.83], [8.2, 12.14, 12.48], [2.87, 4.69, 7.24], [9.13, 4.51, 12.16], [3.26, 12.23, 8.59], [3.25, 3.74, 10.74], [4.89, 11.21, 2.56], [4.09, 8.2, 8.32], [7.88, 1.26, 13.8], [5.96, 6.6, 12.15], [9.03, 8.13, 13.91], [8.1, 12.19, 1.41], [12.25, 13.13, 4.23], [11.98, 12.26, 11.5], [3.87, 13.66, 4.98], [10.12, 3.57, 8.9], [14.45, 10.25, 8.93], [0.78, 11.07, 3.31], [12.59, 5.47, 11.32], [11.62, 1.82, 12.28], [5.63, 0.3, 10.36], [6.57, 11.35, 9.5], [6.32, 4.96, 8.69], [0.65, 14.24, 6.87], [11.72, 9.8, 2.03], [6.32, 2.55, 2.92]]}}, "density": {"method": "The volume that VASP's r²SCAN+rVV10 gave after the learned potential's quench.", "known_error": "It was about 4% under the measured density in 32 chalcogenide glasses and films.", "g_per_cm3": 4.98}, "thermal_conductivity": {"method": "Calculated by the harmonic theory of Allen and Feldman, in r²SCAN+rVV10 without spin, by our plane-wave PAW DFT code. That relaxed the cell's atoms again at its volume, to 0.003 eV/Å, and found its force constants by perturbation theory, at 300 eV and Γ. They were interpolated to 4×4×4 wavevectors, with the long-ranged forces of the Born charges. A mode's diffusivity sums its couplings to the others by the heat flux, and we gave that sum's delta function a Gaussian's standard deviation of 0.35 meV, which is four spacings of the lower half of the modes. The modes have Bose–Einstein statistics, and the structure is frozen at every temperature. Anharmonicity, the long free paths of sound waves, any electrons' heat and a film's interfaces are left out.", "known_error": "It usually reads low, and it failed its check on changes. For about 35 chalcogenide glasses and films at room temperature, it gave a median of about 0.75 of the measured value, and 0.6 to 1.15 for eight in ten. Most bulk selenides read about 0.7, as did Ge₂Sb₂Te₅, the best-measured film, while one laboratory's films and two Te-rich glasses mostly read high. It followed the changes among bulk Ge–Ga–Se glasses, but among like tellurides it did worse than assuming none. Other temperatures are unchecked, and many such glasses soften or crystallise below 600 K.", "at_300_k_w_per_m_k": 0.136, "along_x_y_and_z_at_300_k_w_per_m_k": [0.143, 0.131, 0.133], "by_temperature_w_per_m_k": {"100 K": 0.124, "150 K": 0.131, "200 K": 0.134, "250 K": 0.135, "300 K": 0.136, "400 K": 0.137, "500 K": 0.137, "600 K": 0.137}}, "dielectric_response": {"method": "Perturbation theory in r²SCAN+rVV10 by our DFT code, on one shifted k-point, with the ions' part from the harmonic modes at Γ. One soft mode can dominate that part in a cell.", "known_error": "These weren't checked against measurements, and defect levels in a quenched cell's gap can inflate them. In 99 chalcogenide cells the electronic constant was a median 6% above that of a method in VASP, and the static one 9%. In this cell, the program warned that the k-points may be too few for this response.", "electronic_dielectric_constant": 10.5, "static_dielectric_constant": 20.8, "mean_born_charges_e": {"Ge": 2.26, "Sb": 2.16, "Se": -1.86}}, "run_times": ["r²SCAN+rVV10 relaxation, perturbation theory with a field and Allen–Feldman sums in our DFT code (100 atoms): 1,355 s on 16 vCPUs (AMD EPYC)."]}